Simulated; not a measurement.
{"material": "amorphous SiO₂/largely crystalline HfO₂ with an oxide layer of 50% Gd and 50% Yb", "family": "dipole layers between amorphous silica and largely crystalline hafnia", "design": {"dopant": "Gd", "codopant": "Yb", "share": 50}, "added_cations_1e14_per_cm2": {"Gd": 3.63, "Yb": 3.63}, "method": "Learned potentials made this structure. NEP89 quenched the two films, and PET-MAD relaxed them, and then, with every mass set to 25 u, melted the middle of the stack at 5000 K, held it at 3200 K for 4.5 ps, cooled it to 1400 K in 9 ps and then to 100 K, and relaxed it. r²SCAN in VASP at 420 eV (PAW, Γ point, dipole correction) then relaxed it for up to 12 steps, towards 0.12 eV/Å. Atoms tagged 0 stayed where the potentials put them, and those tagged 2 moved as one body. A threshold shift is the vacuum step of a blank, which is the same stack with a layer of HfO₂, less this stack's. The learned potential is poor for open 4f shells, so it melted Y in place of Gd, and only the DFT relaxation tells the two apart. There Gd is trivalent, with its 4f electrons held in the core, so their levels are left out of the gap. The learned potential is poor for open 4f shells, so it melted Lu in place of Yb, and only the DFT relaxation tells the two apart. There Yb is trivalent, with its 4f electrons held in the core, so their levels are left out of the gap. Our DFT code has no PAW file of Eu, Gd or Yb with 4f in the core, so VASP calculated these cells. The undoped ones are our DFT code's.", "check_against_measurements": "This method missed its check: for six elements, differences between mean shifts were 0.32 V off, where 0.25 was allowed and predicting no change gives 0.44. That supports a large change's direction, and not its size. The other quantities are unchecked. Measured with Gd alone, in other stacks: about −0.35 V from a cap of unknown dose, though +0.11 V without the gate's silicon overlayer (Caraveo-Frescas et al., Applied Physics Letters, 2012). No measured shift was compared for Yb.", "limits": "There is no silicon channel, gate metal or fixed charge, and the layer was put at the interface by hand. The potentials have no explicit long-range electrostatics. PET-MAD's energies favour large dipoles more than r²SCAN's do, so it probably exaggerates differences between layers. The slab's free faces can set its gap. The melt's height is fixed by an assumed volume for each oxide, which the added thickness mostly repeats.", "note": "This is one small glass. Its step scatters from glass to glass by 0.6 to 1.2 V, depending on the layer, so only the mean of many is a prediction. A state's shares are of its weight inside VASP's PAW spheres, and another division would give other shares.", "zero_of_the_shifts": "The blank only adds HfO₂ to HfO₂, which should shift nothing, yet its vacuum step lies 0.26 ± 0.05 V from that of the stack with no layer, for an unknown cause. So the zero of these shifts is unsure by about that much, and those from the blank were mostly more negative than the measured ones.", "threshold_shift_of_all_cells_V": {"mean": -0.424, "standard_error": 0.083, "cells": 128, "mean_from_the_stack_with_no_layer": -0.159}, "r2SCAN": {"vacuum_step_hafnia_less_silica_eV": -0.446, "slab_gap_eV": 4.297, "highest_filled_state_shares": {"O": 0.93, "Si": 0.0, "Hf": 0.07, "Yb": 0.0, "Gd": 0.0}, "lowest_empty_state_shares": {"O": 0.22, "Si": 0.05, "Hf": 0.44, "Yb": 0.15, "Gd": 0.15}, "threshold_shift_V": -0.522, "largest_force_left_eV_per_angstrom": 0.548, "dopants": {"Gd": {"effective_coordination_number": 4.87, "oxygen_bond_angstrom": 2.268, "share_of_its_oxygens_on_Si": 0.41, "share_of_its_oxygens_on_Hf": 0.65}, "Yb": {"effective_coordination_number": 4.49, "oxygen_bond_angstrom": 2.151, "share_of_its_oxygens_on_Si": 0.35, "share_of_its_oxygens_on_Hf": 0.59}}, "Si_O_Si_bridges": 42, "oxygens_on_one_Si": 12, "O_O_bonds": 0}, "structure_from_the_learned_potentials": {"cell_angstrom": [10.5, 10.5, 29.0], "elements": "O O O Si O O Si O O Si Si Si O O Si Si O Si O Si O Si Si Si O O Si O Si O O O Si Si O O Si O O Si O O Si O O O O O O O O O O Si O Si Si O O Si O O O O O O O O Si O O O O Hf Hf O O O O O O O O Hf Hf O O Hf O O O Hf O O O O Hf Hf O O O O Hf O Hf O O O Hf O Hf Hf O O O O O Hf Hf Hf O O O Hf Hf O O Hf O Hf O O O Hf O Hf O O O O Hf O Hf O O Yb O Yb Yb O Gd O Gd O Yb O Gd O O O O Gd O O", "tags": "01101111001111000100001000001101110101111011110100001100111001111000101021211221222121121211111111222211122221221211122112212211122222112112221111111111111111111111", "positions_angstrom": [[9.99, 1.163, 5.222], [6.596, 1.236, 10.722], [2.282, 1.242, 14.102], [6.334, 0.602, 7.012], [10.066, 8.33, 9.19], [10.123, 4.456, 12.025], [0.522, 7.316, 15.649], [0.178, 9.37, 11.388], [8.33, 4.993, 7.714], [7.31, 4.896, 8.978], [10.483, 1.656, 9.099], [4.139, 9.203, 9.41], [8.191, 9.682, 10.772], [0.361, 2.916, 10.067], [10.016, 8.405, 7.602], [2.273, 7.023, 6.832], [2.165, 5.665, 5.934], [7.485, 6.524, 11.468], [5.89, 4.426, 8.298], [10.462, 2.546, 6.011], [2.137, 4.033, 8.003], [7.879, 7.685, 5.788], [2.577, 6.972, 13.197], [8.198, 4.75, 6.098], [9.816, 9.944, 7.102], [5.176, 10.099, 6.46], [4.969, 8.501, 6.682], [7.59, 0.715, 5.993], [3.836, 5.012, 11.639], [7.01, 6.194, 9.912], [8.616, 7.689, 7.226], [4.468, 6.412, 11.102], [10.027, 4.276, 10.454], [9.449, 8.62, 10.635], [2.608, 6.528, 8.357], [8.442, 4.106, 9.947], [9.007, 10.452, 5.776], [4.042, 7.756, 13.245], [2.9, 4.543, 10.332], [7.616, 0.448, 9.814], [4.74, 0.501, 13.591], [3.49, 7.952, 6.237], [4.975, 7.744, 11.879], [8.948, 7.269, 11.351], [9.006, 1.194, 9.497], [4.114, 0.249, 9.005], [8.546, 9.016, 5.025], [2.904, 5.4, 12.946], [6.987, 0.029, 8.377], [0.841, 7.789, 6.881], [8.214, 6.169, 5.255], [1.482, 3.083, 5.65], [4.879, 8.984, 10.853], [3.222, 0.698, 12.955], [6.249, 7.796, 5.944], [5.566, 3.624, 6.899], [1.99, 5.229, 9.143], [7.428, 5.257, 12.404], [1.238, 0.707, 9.324], [2.477, 4.132, 6.418], [10.492, 2.224, 7.594], [7.842, 2.164, 13.118], [3.546, 1.672, 11.689], [2.557, 8.822, 9.824], [1.768, 7.446, 11.885], [5.664, 2.043, 7.212], [4.088, 3.887, 6.271], [4.992, 8.235, 8.27], [1.772, 8.947, 11.246], [6.736, 4.058, 5.851], [0.45, 5.401, 9.613], [9.41, 3.754, 5.668], [3.6, 0.378, 21.961], [1.203, 8.931, 18.703], [2.187, 5.635, 22.446], [10.411, 4.253, 18.302], [4.937, 9.112, 20.003], [8.808, 2.137, 23.926], [8.81, 9.132, 23.927], [0.749, 5.936, 16.468], [1.072, 0.386, 22.161], [6.323, 3.887, 22.161], [0.75, 9.136, 23.973], [6.666, 3.968, 19.769], [10.104, 0.385, 23.553], [10.161, 1.625, 19.471], [2.435, 8.921, 20.254], [2.188, 9.135, 22.447], [9.44, 7.198, 15.319], [8.809, 5.637, 23.928], [0.643, 8.646, 16.632], [1.426, 5.571, 18.348], [7.523, 2.154, 20.315], [5.303, 7.341, 18.28], [7.765, 5.699, 20.28], [3.687, 9.389, 15.774], [3.992, 7.291, 19.86], [6.328, 9.129, 18.499], [8.851, 7.38, 21.969], [3.558, 9.133, 23.919], [8.852, 0.381, 21.97], [0.75, 2.136, 23.974], [5.327, 0.156, 15.649], [2.782, 7.341, 18.042], [6.034, 4.107, 16.121], [6.324, 0.388, 22.161], [3.599, 3.882, 21.963], [1.071, 3.885, 22.158], [4.852, 7.385, 23.548], [7.134, 10.287, 14.706], [7.44, 9.136, 22.454], [2.186, 2.136, 22.446], [7.572, 9.071, 20.277], [5.998, 2.136, 23.974], [5.062, 2.655, 19.497], [6.149, 8.708, 16.368], [5.025, 5.315, 19.968], [4.851, 0.384, 23.547], [10.104, 3.885, 23.552], [0.986, 2.379, 18.311], [2.409, 2.161, 20.238], [1.073, 7.385, 22.16], [6.325, 7.387, 22.163], [3.567, 3.842, 19.899], [4.852, 3.885, 23.547], [5.998, 5.635, 23.975], [7.025, 4.288, 17.846], [4.426, 7.584, 16.499], [2.432, 5.691, 20.222], [7.438, 2.136, 22.453], [3.557, 2.134, 23.917], [3.558, 5.637, 23.918], [0.751, 5.634, 23.973], [10.104, 7.384, 23.552], [5.138, 0.134, 17.834], [8.864, 7.463, 19.844], [3.601, 7.381, 21.962], [7.968, 10.357, 17.973], [8.149, 7.482, 17.958], [8.849, 3.884, 21.97], [7.439, 5.636, 22.455], [5.998, 9.138, 23.974], [8.691, 0.489, 19.786], [10.035, 9.33, 19.67], [5.5, 2.264, 15.702], [8.496, 0.201, 13.218], [1.979, 0.249, 18.177], [5.737, 2.088, 12.377], [8.651, 4.054, 13.407], [2.559, 3.881, 18.141], [1.351, 0.203, 15.66], [4.931, 3.937, 11.97], [2.948, 1.892, 9.66], [9.868, 10.208, 14.663], [3.795, 0.454, 19.611], [7.812, 4.563, 15.359], [8.496, 9.16, 16.104], [2.532, 9.883, 12.296], [0.166, 6.967, 19.078], [0.509, 1.919, 16.542], [6.546, 7.648, 12.205], [8.929, 5.514, 17.026], [1.725, 7.344, 14.534], [4.849, 5.714, 15.906]]}, "structure_after_r2SCAN": {"cell_angstrom": [10.5, 10.5, 29.0], "elements": "O O O Si O O Si O O Si Si Si O O Si Si O Si O Si O Si Si Si O O Si O Si O O O Si Si O O Si O O Si O O Si O O O O O O O O O O Si O Si Si O O Si O O O O O O O O Si O O O O Hf Hf O O O O O O O O Hf Hf O O Hf O O O Hf O O O O Hf Hf O O O O Hf O Hf O O O Hf O Hf Hf O O O O O Hf Hf Hf O O O Hf Hf O O Hf O Hf O O O Hf O Hf O O O O Hf O Hf O O Yb O Yb Yb O Gd O Gd O Yb O Gd O O O O Gd O O", "tags": "01101111001111000100001000001101110101111011110100001100111001111000101021211221222121121211111111222211122221221211122112212211122222112112221111111111111111111111", "positions_angstrom": [[9.99, 1.163, 5.222], [6.734, 1.11, 10.89], [2.239, 1.344, 13.889], [6.334, 0.602, 7.012], [10.109, 8.242, 9.175], [10.211, 4.564, 11.939], [0.521, 7.247, 15.469], [0.201, 9.319, 11.33], [8.33, 4.993, 7.714], [7.31, 4.896, 8.978], [10.497, 1.634, 9.092], [4.168, 9.205, 9.394], [8.213, 9.562, 10.682], [0.337, 2.891, 10.07], [10.016, 8.405, 7.602], [2.273, 7.023, 6.832], [2.165, 5.665, 5.934], [7.518, 6.482, 11.471], [5.89, 4.426, 8.298], [10.462, 2.546, 6.011], [2.137, 4.033, 8.003], [7.879, 7.685, 5.788], [2.612, 6.928, 13.088], [8.198, 4.75, 6.098], [9.816, 9.944, 7.102], [5.176, 10.099, 6.46], [4.969, 8.501, 6.682], [7.59, 0.715, 5.993], [3.883, 4.977, 11.579], [7.038, 6.196, 9.908], [8.616, 7.689, 7.226], [4.516, 6.384, 11.054], [10.032, 4.278, 10.395], [9.482, 8.529, 10.611], [2.608, 6.528, 8.357], [8.439, 4.08, 9.926], [9.007, 10.452, 5.776], [4.07, 7.717, 13.193], [2.906, 4.546, 10.302], [7.644, 0.377, 9.82], [4.694, 0.468, 13.477], [3.49, 7.952, 6.237], [5.016, 7.715, 11.837], [8.996, 7.199, 11.361], [9.036, 1.124, 9.494], [4.181, 0.24, 8.96], [8.546, 9.016, 5.025], [2.941, 5.354, 12.878], [6.987, 0.029, 8.377], [0.841, 7.789, 6.881], [8.214, 6.169, 5.255], [1.482, 3.083, 5.65], [4.9, 8.966, 10.833], [3.208, 0.722, 12.81], [6.249, 7.796, 5.944], [5.566, 3.624, 6.899], [1.99, 5.232, 9.132], [7.486, 5.206, 12.392], [1.266, 0.699, 9.301], [2.477, 4.132, 6.418], [10.492, 2.224, 7.594], [7.937, 2.237, 13.041], [3.614, 1.665, 11.558], [2.582, 8.837, 9.75], [1.831, 7.405, 11.759], [5.664, 2.043, 7.212], [4.088, 3.887, 6.271], [4.992, 8.235, 8.27], [1.796, 8.927, 11.171], [6.736, 4.058, 5.851], [0.426, 5.38, 9.51], [9.41, 3.754, 5.668], [3.706, 0.334, 21.682], [1.27, 8.891, 18.455], [2.294, 5.591, 22.167], [10.513, 4.186, 18.148], [5.016, 9.066, 19.736], [8.915, 2.093, 23.646], [8.917, 9.088, 23.648], [0.761, 5.861, 16.266], [1.179, 0.342, 21.881], [6.43, 3.843, 21.882], [0.857, 9.092, 23.693], [6.733, 3.917, 19.54], [10.211, 0.341, 23.274], [10.257, 1.544, 19.236], [2.516, 8.863, 19.992], [2.295, 9.091, 22.167], [9.454, 7.123, 15.093], [8.916, 5.593, 23.649], [0.62, 8.589, 16.435], [1.496, 5.527, 18.116], [7.616, 2.112, 20.045], [5.33, 7.323, 18.001], [7.87, 5.646, 19.978], [3.71, 9.395, 15.59], [4.055, 7.256, 19.594], [6.4, 9.077, 18.25], [8.958, 7.336, 21.689], [3.665, 9.089, 23.64], [8.959, 0.337, 21.69], [0.856, 2.092, 23.694], [5.369, 0.124, 15.435], [2.815, 7.303, 17.782], [6.072, 4.108, 15.879], [6.431, 0.344, 21.881], [3.705, 3.838, 21.684], [1.177, 3.841, 21.879], [4.958, 7.341, 23.268], [7.139, 10.306, 14.439], [7.546, 9.092, 22.174], [2.293, 2.092, 22.166], [7.64, 9.05, 20.024], [6.104, 2.092, 23.695], [5.139, 2.62, 19.243], [6.17, 8.697, 16.103], [5.099, 5.285, 19.718], [4.958, 0.34, 23.267], [10.211, 3.841, 23.273], [1.072, 2.355, 18.118], [2.5, 2.132, 19.966], [1.18, 7.341, 21.88], [6.432, 7.343, 21.883], [3.658, 3.814, 19.627], [4.958, 3.841, 23.268], [6.105, 5.591, 23.696], [7.022, 4.212, 17.62], [4.443, 7.575, 16.239], [2.509, 5.652, 19.965], [7.545, 2.092, 22.173], [3.663, 2.09, 23.637], [3.665, 5.593, 23.638], [0.858, 5.59, 23.693], [10.21, 7.34, 23.273], [5.227, 0.126, 17.592], [8.942, 7.463, 19.607], [3.707, 7.337, 21.682], [8.026, 10.324, 17.726], [8.135, 7.499, 17.759], [8.956, 3.84, 21.69], [7.546, 5.592, 22.175], [6.105, 9.094, 23.695], [8.766, 0.447, 19.531], [10.103, 9.276, 19.414], [5.609, 2.283, 15.302], [8.514, 0.266, 12.987], [2.054, 0.182, 17.949], [5.798, 2.11, 12.485], [8.821, 4.088, 13.394], [2.643, 3.859, 17.884], [1.37, 0.176, 15.428], [4.991, 3.906, 11.879], [3.005, 1.918, 9.547], [9.878, 10.215, 14.432], [3.861, 0.402, 19.342], [7.848, 4.608, 15.235], [8.524, 9.119, 15.839], [2.528, 9.864, 12.235], [0.185, 6.899, 18.8], [0.552, 1.885, 16.364], [6.579, 7.613, 12.19], [8.933, 5.471, 16.971], [1.749, 7.326, 14.396], [4.92, 5.717, 15.654]]}, "run_times": ["melt and quench of 2 cells with the learned potential PET-MAD, 64 runs (164 atoms): 2,868 to 4,470 s each on 4 vCPUs (AMD EPYC, Intel Xeon).", "r²SCAN relaxation in VASP, 128 runs (164 atoms): 917 to 5,126 s each on 16 vCPUs (AMD EPYC, Intel Xeon).", "HSE06 single point in VASP, 4 runs (164 atoms): 1,371 to 2,022 s each on 16 vCPUs (AMD EPYC, Intel Xeon)."]}